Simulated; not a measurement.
{"formula": "Cs3Nb2AsSe11", "space_group": "Cc", "property": "the band gap in the modified Becke–Johnson potential, a semilocal stand-in for a hybrid", "method": {"name": "the mBJ potential, starting from the crystal as relaxed in r²SCAN+rVV10", "program": "VASP 6.6.1", "run_in": "mBJ", "in_general": "Tran and Blaha's potential (2009) is made for gaps. It is self-consistent on the ground state's structure and magnetic order, without spin–orbit coupling. In our tests against measured gaps, it erred by 0.2 eV without bias for 29 common s–p semiconductors, where r²SCAN was 0.55 too low. mBJ averaged 0.7 too low for wide-gap insulators, 0.4 for empty d shells and 1.3 for copper(I). Open d shells can be far off. VASP gives the potential and its levels, and our own scripts find the band edges.", "caveats": ["The authors of mBJ fitted its two parameters to the measured band gaps of 23 solids, and this crystal may have been among them."]}, "structure": {"cell": {"a": 15.275, "b": 13.748, "c": 10.223, "beta": 98.51}, "sites": [["Cs", "4a", 0, 0.0682, 0], ["Cs", "4a", 0.1064, 0.4217, 0.7595], ["Cs", "4a", 0.2501, 0.0761, 0.6695], ["Nb", "4a", 0.1967, 0.2325, 0.2742], ["Nb", "4a", 0.3784, 0.2998, 0.0877], ["As", "4a", 0.4628, 0.1658, 0.8279], ["Se", "4a", 0.0268, 0.1659, 0.6712], ["Se", "4a", 0.0874, 0.31, 0.0856], ["Se", "4a", 0.1132, 0.3379, 0.4324], ["Se", "4a", 0.1305, 0.0868, 0.3299], ["Se", "4a", 0.2024, 0.2122, 0.0195], ["Se", "4a", 0.2929, 0.4608, 0.029], ["Se", "4a", 0.3005, 0.4055, 0.2478], ["Se", "4a", 0.3229, 0.2586, 0.4736], ["Se", "4a", 0.3638, 0.1716, 0.2918], ["Se", "4a", 0.3907, 0.1115, 0.013], ["Se", "4a", 0.3954, 0.3221, 0.8352]], "relaxed_in": "r²SCAN+rVV10", "starting_structure": "a measured one from the Crystallography Open Database"}, "values": {"band_gap_in_mBJ_in_eV": 1.58, "excess_of_the_least_direct_gap_over_the_band_gap_in_mBJ_in_eV": 0.06}, "notes_on_the_results": {"notes": ["Band gap in mBJ, by VASP, on the structure that r²SCAN+rVV10 gave: 1.58 eV, indirect, from Γ to a point near k = (0.84, 0, −0.51). The least direct gap is 1.65 eV, at a point near k = (0.23, 0, 0.27). Here k is in the reciprocal axes of the conventional cell.", "The potential's strength c, which follows from the cell's mean of |∇ρ|/ρ, is 1.26. Becke and Johnson's own potential has c = 1.", "Band gap in r²SCAN+rVV10 itself, by our DFT code in the ground state: 1.41 eV, indirect, from Γ to a point near k = (0.89, 0, −0.56)."]}, "run_times": {"this_calculation": ["VASP, mBJ ground state and band-edge search (34 atoms, 12 k-points): 30 min on 16 vCPUs (AMD EPYC)."]}}